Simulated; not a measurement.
{"step": "HCHO* → HCO* + H*", "covered_by": "CO*, 10 in the cell, or 9.8 a nm²", "face": "Ru(0001)", "about": "Part of a network of reactions for the thermal atomic layer deposition of Ru on itself. The slab was cut from the crystal at rev-vdW-DF2's lattice (a = 2.711, c = 4.276 Å), and is 6.4 Å thick, with its lowest 50% of atoms held. In rev-vdW-DF2's tests of this slab with Cl, CO and an adatom, a finer k-mesh than the energies' moved an energy of adsorption by up to 0.01 eV (0.5%), a wider cell (where the site was the same) by 0.01 eV (0.6%), and more held layers by 0.07 eV (3.3%), where the percentages are of those energies' mean size.", "method": "Plane-wave PAW DFT in our DFT code. rev-vdW-DF2 made the structures and vibrations, from starts that learned potentials proposed, and r²SCAN+rVV10, optB88-vdW and RPBE are single points on those structures. optB88-vdW is close kin to rev-vdW-DF2, so their agreement shows little. RPBE has no dispersion, so it binds large fragments too weakly, to the slab and to each other. A star marks what is adsorbed. Energies are electronic, with no zero-point energy unless they say so. PET-MAD ran with D3 dispersion. The slab is Ru64, with its lowest 32 atoms held, in a cell of 1.02 nm² by 22.5 Å, with a dipole correction. Its k-mesh is 2×2 shifted for structures and 3×3 shifted for energies, which are extrapolated from a Gaussian smearing of 0.2 eV. Each energy had a search for lower electronic states. rev-vdW-DF2's also tested for a magnet, and the other methods have spin only where it found one. In a bond or a structure the slab's atoms are marked (s) and the layer's (l), and z is from the slab's highest atom under the layer alone. Atoms count as bonded within 1.22 times the sum of their covalent radii plus 0.1 Å, and hollows of different stacking aren't told apart. Wavenumbers are with the slab held still, so by the reduced mass the stretch of a bond to one of its atoms is too low, by up to about half where that atom is much the lighter. The layer is held still too, so the stretch of a heavy atom's bond to one of its light atoms can be several times too low. The layer's copies are spectators, and whatever the equation names is added to them. Every structure has that same count, which stay whole on the slab but are arranged anew, and its energy is taken against the layer alone, as its own search arranged it, which needn't be the lowest way. What is added can squeeze the spectators into the rest of a small cell, which can cost more than on a wide face at this coverage. Only a metal atom that is added, bare or in a complex, may bond to spectators, and not if one of its ligands is their like. Any other bond to one counts as another species, and so as another step. Whether such a layer would form, or last at a process's temperature, isn't tested here. Each reactant and product is at its lowest found, in a cell of its own with the whole layer.", "the_layer_alone_in_rev-vdW-DF2": {"copies_by_their_bonds": {"C to 3 Ru": 7, "C to 1 Ru": 3}}, "search": "The learned potential PET-MAD began 18 scans and 40 guesses with the bonds half made, tried tops in 64 further arrangements of the spectators, and refined the lowest. DFT tried 3 of its lowest paths, and a lower one may exist. Moves between sites, of the spectators too, are taken to be faster than the step.", "known_errors": ["Against 15 barriers of small molecules on Ru, Rh, Ir and NiAl, derived from measurements (three are those of functionals that match molecular beams, one of them RPBE), the mean absolute error was 0.41 eV (46% of the mean size) in rev-vdW-DF2, 0.50 (55%) in r²SCAN+rVV10, 0.35 (39%) in optB88-vdW and 0.16 (18%) in RPBE. On average rev-vdW-DF2 put the 7 from the gas 0.56 eV (77%) too low, the 5 splittings on the surface 0.29 eV (31%) too low and the 3 recombinations 0.28 eV (22%) too high. In rev-vdW-DF2, 29 differences between them of over 0.2 eV (0.87 on average) were 58% off, and 86% had the right sign. So rev-vdW-DF2 missed our pass mark (0.2 eV and 25%, with differences under 50% off and 85% right in sign). RPBE met it. Trends between faces are barely tested. No measured case had a halogen, a precursor or a large ligand, or was on Mo or a silicide.", "That check is of clean faces. Among spectators only two values were checked, water's binding among O on Ru and CO's barrier to burning among O on Rh (with 0.44 of a layer, against the measured 0.5), and the mean absolute error was 0.18 eV (20% of the mean size) in rev-vdW-DF2, 0.33 (37%) in r²SCAN+rVV10, 0.18 (21%) in optB88-vdW and 0.27 (30%) in RPBE. These are too few for a pass.", "A lower arrangement may exist. A fragment that is no step's reactant has seldom had such a start.", "Of 161 random states and tops on covered faces, a search twice as long from another seed found one lower by over 0.1 eV for 29 (18%), by 1.12 eV at most, and only a higher one for 25. It found one for 1 of the 2 that had none.", "In 14 random cases with no spin in the narrower cells, VASP's r²SCAN+rVV10 gave the saddles' heights over their two ends within 0.008 eV of this program's on average (1.0% of their mean size), and 0.04 eV at worst."], "outcome": "The top is a saddle that was converged on DFT's forces, with a negative curvature along its mode. DFT relaxations from its two sides gave the structures before and after it. Those could stop at 0.05 eV/Å, so either may be a shelf and no true minimum.", "top_above_the_reactants_eV": {"covered": {"rev-vdW-DF2": 0.36, "r²SCAN+rVV10": 0.33, "optB88-vdW": 0.53, "RPBE": 0.57, "range": "0.24 eV, 54% of their mean size (0.20 eV without RPBE)"}, "clean": {"rev-vdW-DF2": 0.13, "r²SCAN+rVV10": 0.1, "optB88-vdW": 0.21, "RPBE": 0.14}}, "top_above_the_free_molecule_eV": {"covered": {"rev-vdW-DF2": -0.77, "r²SCAN+rVV10": -0.96, "optB88-vdW": -0.65, "RPBE": 0.47, "range": "1.43 eV, 201% of their mean size (0.31 eV without RPBE)", "signs": "differ, but only by RPBE's"}, "clean": {"rev-vdW-DF2": -1.27, "r²SCAN+rVV10": -1.51, "optB88-vdW": -1.15, "RPBE": -0.45}}, "top_above_the_products_eV": {"covered": {"rev-vdW-DF2": 0.76, "r²SCAN+rVV10": 0.73, "optB88-vdW": 0.79, "RPBE": 0.72, "range": "0.07 eV, 9% of their mean size (0.06 eV without RPBE)"}, "clean": {"rev-vdW-DF2": 0.55, "r²SCAN+rVV10": 0.6, "optB88-vdW": 0.54, "RPBE": 0.51}}, "reaction_energy_eV": {"covered": {"rev-vdW-DF2": -0.4, "r²SCAN+rVV10": -0.4, "optB88-vdW": -0.26, "RPBE": -0.14, "range": "0.26 eV, 87% of their mean size (0.14 eV without RPBE)", "signs": "agree"}, "clean": {"rev-vdW-DF2": -0.42, "r²SCAN+rVV10": -0.5, "optB88-vdW": -0.33, "RPBE": -0.37}}, "rise_of_the_top_from_the_clean_face_eV": {"rev-vdW-DF2": 0.49, "r²SCAN+rVV10": 0.55, "optB88-vdW": 0.5, "RPBE": 0.92, "range": "0.43 eV, 70% of their mean size (0.06 eV without RPBE)", "signs": "agree"}, "rates": {"about": "By transition-state theory, at kT/h over the highest in free energy of the top and the two sides, with no tunnelling, diffusion or count of equivalent paths. Where two fragments meet, a constant is per site, and is to be multiplied by both coverages. The adsorbate's atoms vibrate harmonically on a rigid slab, with imaginary modes and those under 50 cm⁻¹ raised to that, which understates the entropy of what is loosely bound. They leave out the layer's own vibrations and the entropy of its arrangements.", "°C": [200, 300, 400], "forward": {"rev-vdW-DF2_zero_point_change_to_the_top_eV": -0.14, "rev-vdW-DF2_prefactor_over_the_top_at_300_°C_per_s": "1.4e+12", "log10_rate_constant_per_s": {"rev-vdW-DF2": [9.7, 10.2, 10.5], "r²SCAN+rVV10": [10.0, 10.4, 10.7], "optB88-vdW": [8.0, 8.7, 9.2], "RPBE": [7.5, 8.3, 8.9], "range": [2.5, 2.1, 1.8], "range_without_RPBE": [2.0, 1.7, 1.5]}}, "backward": {"rev-vdW-DF2_zero_point_change_to_the_top_eV": 0.01, "rev-vdW-DF2_prefactor_over_the_top_at_300_°C_per_s": "8.5e+12", "log10_rate_constant_per_s": {"rev-vdW-DF2": [4.7, 6.2, 7.2], "r²SCAN+rVV10": [5.0, 6.4, 7.4], "optB88-vdW": [4.4, 5.9, 7.0], "RPBE": [5.1, 6.5, 7.5], "range": [0.7, 0.6, 0.5], "range_without_RPBE": [0.6, 0.5, 0.4]}}, "from_the_gas": {"about": "Of an ideal gas that is trapped at every collision, and then either leaves or takes this step, on 15 sites a nm². It assumes a free way to where the path begins, which may be a ready hole in the layer, so the real chance may be orders of magnitude lower.", "collisions_per_site_and_s_at_10_Pa": [15000.0, 13000.0, 12000.0], "log10_chance_per_collision_if_the_way_in_is_free": {"rev-vdW-DF2": [0.0, 0.0, 0.0], "r²SCAN+rVV10": [0.0, 0.0, 0.0], "optB88-vdW": [0.0, 0.0, -0.1], "RPBE": [-9.0, -8.2, -7.5], "range": [9.0, 8.2, 7.5], "range_without_RPBE": [0.0, 0.0, 0.1]}}}, "in_rev-vdW-DF2": {"apart": {"HCHO*": "O to 1 Ru", "HCO*": "C to 2 Ru; O to 1 Ru", "H*": "H to 3 Ru"}, "along_the_path": {"before": {"eV_against_the_top_on_the_structures_mesh": -0.1, "parting_C1–H2_Å": 1.22, "bonded": "C to 2 Ru; H to 1 Ru; O to 1 Ru"}, "top": {"eV_against_the_top_on_the_structures_mesh": 0.0, "parting_C1–H2_Å": 1.55, "bonded": "C to 2 Ru; H to 1 Ru; O to 1 Ru"}, "after": {"eV_against_the_top_on_the_structures_mesh": -0.42, "parting_C1–H2_Å": 2.53, "bonded": "C to 3 Ru; H to 3 Ru; O to 1 Ru"}}, "at_the_top": {"bonds_to_the_slab_Å": {"C1–Ru(s)": [2.1, 2.35], "H2–Ru(s)": [1.65], "O4–Ru(s)": [2.08]}, "own_bonds_Å": {"C1–H3": 1.11, "C1–O4": 1.29}, "bader_charge_e": -0.4, "bader_charges_e": {"C1": 0.52, "H2": -0.04, "H3": 0.12, "O4": -1.0}, "work_function_eV": {"the_layer_alone": 6.91, "with_it": 6.82}, "wavenumbers_cm-1": "571i 203 230 327 397 518 694 938 1215 1235 1873 2890", "to_the_nearest_spectators_Å": ["H2–C(l) 2.29", "H2–C(l) 2.60", "C1–C(l) 2.69"], "structure_Å": "C1 0.00 0.00 1.71; H2 -1.20 -0.97 1.55; H3 0.21 -0.57 2.64; O4 -0.20 1.27 1.88; Ru(s) -1.52 -0.51 0.00; Ru(s) 1.13 -0.48 0.01; Ru(s) -0.21 1.84 -0.12; C(l) -3.05 0.38 1.43; C(l) -2.95 -2.87 1.84; C(l) 2.66 0.35 1.44"}}, "doubts": ["The barrier to getting through the layer from the gas has no estimate here, and may be what limits this step.", "Some of these results are doubtful; see the notes after them."], "notes_on_the_results": {"doubts": ["In rev-vdW-DF2 2 of 5 starts of HCO* on the clean face didn't stay as they were. The lowest of those became CO* + H*, 1.00 eV below the given state, which may be short-lived."]}, "run_times": ["a search for a fragment's layers with the learned potential PET-MAD (104 atoms): 2,716 s on 16 vCPUs (AMD EPYC).", "anneals by molecular dynamics, and relaxations with a learned potential, and not DFT (84 atoms): 67 s on one shared H100.", "relaxations with a learned potential, and not DFT (84 atoms): 2 s on one shared H100.", "rev-vdW-DF2 relaxation of a slab in our DFT code, 4 runs (84 atoms): 60 to 220 s each on 16 vCPUs (AMD EPYC, Intel Xeon).", "rev-vdW-DF2 single point on a slab in our DFT code, with a search for lower electronic states, 3 runs (84 to 88 atoms): 22 to 656 s each on 16 vCPUs (AMD EPYC, Intel Xeon).", "a search for a fragment's poses with the learned potential PET-MAD (68 atoms): 86 s on 16 vCPUs (AMD EPYC).", "a search for a step's saddles with the learned potential PET-MAD, 2 runs (68 to 88 atoms): 425 to 1,248 s each on 16 vCPUs (AMD EPYC).", "a search for a fragment's poses among spectators with the learned potential PET-MAD (88 atoms): 393 s on 16 vCPUs (Intel Xeon).", "rev-vdW-DF2 search for a saddle and its ends in our DFT code, with the learned potential PET-MAD choosing the steps (88 atoms): 596 s on 16 vCPUs (AMD EPYC).", "r²SCAN+rVV10 single point on a slab in our DFT code, with a search for lower electronic states, 2 runs (84 to 88 atoms): 137 to 160 s each on 16 vCPUs (AMD EPYC).", "optB88-vdW single point on a slab in our DFT code, with a search for lower electronic states, 2 runs (84 to 88 atoms): 42 to 130 s each on 16 vCPUs (AMD EPYC, Intel Xeon).", "RPBE single point on a slab in our DFT code, with a search for lower electronic states, 2 runs (84 to 88 atoms): 32 to 74 s each on 16 vCPUs (AMD EPYC, Intel Xeon).", "rev-vdW-DF2 force constants of an adsorbate by finite differences in our DFT code (88 atoms): 414 s on 16 vCPUs (AMD EPYC)."]}